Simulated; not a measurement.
{"formula": "SiS2", "space_group": "Ibam", "property": "lattice thermal conductivity", "of": {"temperature_K": 600}, "method": {"name": "the phonons' Boltzmann equation with three-phonon, four-phonon and isotope scattering, and wave-like tunnelling between branches, on forces from r²SCAN+rVV10", "program": "The DFT code, phono3py 4.13 and FourPhonon 1.3, with our own scripts for the force constants", "known_error": "In our test of r²SCAN+rVV10 near 300 K on 14 crystals of layers or chains, and none of molecules, it was typically a factor of 1.4 from the measured value, and mostly too high."}, "notes": ["The conductivity is a mean over directions, for the perfect lattice as it is at 0 K, whether or not that survives to this temperature.", "The force constants were fitted to the forces in 156 randomly displaced supercells, with Born charges found by perturbation theory with r²SCAN.", "The strongest bonds set the cubic forces' share, which says little of a loosely held atom.", "The carriers' medians are weighted by the heat that each mode carries, and that of the free path needn't be the product of the other two. These medians follow whichever modes still carry the heat, so more scattering can raise them.", "Branches are counted from the lowest at each wavevector.", "The phonons' mesh has 2,366 wavevectors, and a listed mode's share of the heat is that of all its equivalent wavevectors together. The modes nearest Γ also stand for the longer waves that the mesh misses, so their shares, and those of the lowest frequencies, depend on the mesh. The four-phonon rates are sampled at random, so the lifetime and share of a mode that is scattered mostly that way can be far off.", "Tunnelling between branches is in the conductivity, and is left out of the shares of the heat and of the medians.", "Wavevectors q are in the reciprocal axes of the conventional cell.", "The remaining notes are on the crystal's structure and ground state.", "The crystal lies 7 meV per atom above another structure of this formula, one from the Materials Project in space group P2_1/c, whose strongest bonds, judged by their lengths, form layers.", "A real form can lie above another if it is made at high pressure or temperature. DFT can also misrank two forms, as r²SCAN puts rutile above anatase, and hcp Co above bcc.", "The gap in r²SCAN+rVV10 is typically 20 to 30% too narrow, by our tests."], "caution": "Some of these results are doubtful; see the notes after them.", "values": {"conductivity_W_per_m_K": 5.5, "conductivity_by_axis_W_per_m_K": {"a": null, "b": null, "c": 15}, "isotopically_pure_conductivity_W_per_m_K": 5.6, "conductivity_in_100_nm_grains_W_per_m_K": 4.7, "frequency_below_which_heat_is_carried_in_100_nm_grains_cm-1": {"50%": 162, "90%": 340}, "percent_of_heat_by_the_lowest_three_branches_in_100_nm_grains": 23, "lattice_thermal_diffusivity_mm2_per_s": 3.5, "isochoric_heat_capacity_MJ_per_m3_K": 1.6, "heat_carriers": {"median_free_path_nm": 13, "median_speed_km_per_s": 6.5, "median_lifetime_ps": 2.0, "percent_of_heat_capacity_that_carries_half_the_heat": 3.6}, "frequency_below_which_heat_is_carried_cm-1": {"50%": 146, "90%": 327}, "percent_of_heat_by_frequency_cm-1": {"0 to 50": 22, "50 to 100": 7, "100 to 150": 22, "150 to 200": 15, "200 to 250": 12, "250 to 300": 7, "300 to 350": 6, "350 to 400": 1, "400 to 450": 0, "450 to 500": 2, "over 500": 4}, "percent_of_heat_by_branch": {"1": 4, "2": 9, "3": 15, "4": 10, "5": 1, "6": 2, "7 to 18": 59}, "modes_that_carry_the_most_heat": [{"branch": 3, "at": "q = (1/13, 1/7, 1/13)", "equivalent_wavevectors": 8, "frequency_cm-1": 38, "speed_km_per_s": 7.9, "lifetime_ps": 14, "percent_of_heat": 2.4}, {"branch": 3, "at": "q = (1/13, 0, 1/13)", "equivalent_wavevectors": 4, "frequency_cm-1": 38, "speed_km_per_s": 8.1, "lifetime_ps": 24, "percent_of_heat": 2.2}, {"branch": 3, "at": "q = (0, 0, 1/13)", "equivalent_wavevectors": 2, "frequency_cm-1": 38, "speed_km_per_s": 8.1, "lifetime_ps": 28, "percent_of_heat": 1.6}, {"branch": 3, "at": "q = (2/13, 1/7, 1/13)", "equivalent_wavevectors": 8, "frequency_cm-1": 39, "speed_km_per_s": 7.6, "lifetime_ps": 11, "percent_of_heat": 1.5}, {"branch": 3, "at": "q = (2/13, 0, 1/13)", "equivalent_wavevectors": 4, "frequency_cm-1": 38, "speed_km_per_s": 7.9, "lifetime_ps": 14, "percent_of_heat": 1.0}, {"branch": 3, "at": "q = (1/13, 2/7, 1/13)", "equivalent_wavevectors": 8, "frequency_cm-1": 40, "speed_km_per_s": 7.1, "lifetime_ps": 6.4, "percent_of_heat": 0.7}, {"branch": 3, "at": "q = (0, 1/7, 1/13)", "equivalent_wavevectors": 4, "frequency_cm-1": 38, "speed_km_per_s": 7.9, "lifetime_ps": 5.9, "percent_of_heat": 0.6}, {"branch": 2, "at": "q = (3/13, 1/7, 1/13)", "equivalent_wavevectors": 8, "frequency_cm-1": 39, "speed_km_per_s": 6.7, "lifetime_ps": 5.5, "percent_of_heat": 0.5}], "heat_capacity_weighted_anharmonic_linewidth_percent_of_frequency": 4.6, "that_linewidth_without_four_phonon_scattering_percent": 2.2, "cubic_forces_at_classical_thermal_displacements_percent_of_harmonic": 21, "four_phonon_percent_of_heat_carrying_phonons_scattering": 30, "tunnelling_percent_of_conductivity": 3}, "structure": {"cell": {"a": 5.535, "b": 9.546, "c": 5.524}, "sites": [["Si", "4a", 0, 0, 0.25], ["S", "8j", 0.211, 0.1184, 0]], "relaxed_in": "r²SCAN+rVV10", "starting_structure": "a calculated one from the Alexandria database"}, "ground_state": {"method": "r²SCAN+rVV10", "program": "dft", "energy_above_hull_meV_per_atom": 7, "magnetic_order": "none"}, "notes_on_the_results": {"notes": ["The lowest value by direction isn't settled, since much of it is tunnelling between modes, which this method overestimates across weakly bound layers or chains. So only the highest counts as a value.", "The conductivity would be 75% higher without four-phonon scattering, and 6% lower in the relaxation-time approximation. The rise without four-phonon scattering is more than those collisions' share suggests, partly since it rests on modes with little other scattering, which are sampled coarsely.", "Our own correction for the longest sound waves, which phono3py's mesh samples poorly, gives 3% of the conductivity.", "The grains' walls are taken to scatter every phonon. The conductivity in grains includes 0.17 W/(m K) of tunnelling, which was calculated again with the walls' scattering added to the modes' widths.", "Tunnelling isn't calculated again for the mean values without four-phonon scattering and with one isotope of each element, but is held at 0.17 W/(m K).", "By the fitted force constants, the lowest optical mode at Γ is 80 cm⁻¹, with 100% of its kinetic energy on S; and the lowest mode of the waves that double the cell, at q = (1/2, 1/2, 0), is 25 cm⁻¹, moving the atoms mostly along c, with 69% of its kinetic energy on S and 31% on Si. Under 40 cm⁻¹ the fit can be off by tens of cm⁻¹, and can hide a weak instability. A mode can be low because its atoms are heavy, so these shares needn't show which atom is held most loosely.", "At 600 K its phonons are strongly damped. Heat then also shifts their frequencies, which is left out, and can change the value by a third or more.", "A separate calculation of its harmonic spectrum, by frozen waves, found no imaginary mode at its own wavevectors.", "The remaining notes are on the crystal's structure and ground state.", "The crystal's relaxation moved far from the starting structure."]}, "run_times": {"this_property": ["Drawing of randomly displaced supercells: 1 s on 4 vCPUs (AMD EPYC).", "r²SCAN+rVV10 single point, 72 runs: from 4 s to 9 s (both of those: 30 atoms, 12 k-points) on 16 vCPUs (AMD EPYC), summing to 7.4 min.", "r²SCAN+rVV10 single point, 88 runs: from 8 s (18 atoms, 12 k-points) to 16 s (30 atoms, 2×2×2 k-mesh) on 4 vCPUs (AMD EPYC), summing to 17 min.", "r²SCAN DFPT permittivity and Born charges with their ground state (6 atoms, 72 k-points, further k-points of its own for the field's response): 14 s on 4 vCPUs (AMD EPYC).", "phono3py and FourPhonon, phonon Boltzmann transport with three-phonon scattering and randomly sampled four-phonon processes, after a fit of force constants to given forces (6 atoms, 2,366 three-phonon q-points): 7.2 min on 16 vCPUs (AMD EPYC).", "Together these used 5.0 vCPU-hours."]}}